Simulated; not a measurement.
{"formula": "SrZn2Al5", "space_group": "Immm", "property": "optical response and colour of a metal", "method": {"name": "r²SCAN", "program": "dft", "known_error": "In our tests on 21 metals, its reflectance near 633 nm missed the measured one by 4 percentage points in the median, but by 19 to 28 in copper, TiN and AuAl₂, and in an earlier test by 38 in VN."}, "notes": ["The spectrum is that of independent particles, without local fields or spin–orbit coupling. The free electrons' damping isn't calculated, but taken as 0.1 eV. The transitions between bands are smeared by 0.1 eV, and their lifetimes, which would smooth peaks and dips, are left out.", "A reflectance is a flat surface's at normal incidence, and the colour is that of its mirror reflection in daylight. They and ε are means over polarisations. The film is free-standing and has that mean ε, and the sunlight is AM1.5G. The sphere is far smaller than the wavelength, and a value for a range is a mean over photon energy. The dip is the lowest clear local minimum from 390 to 750 nm, and its place is only rough.", "The lowest plasmon is taken as the first energy at which ε₁ rises through zero with an ε₂ under 2, or under 5 if that zero is sharp. The strongest peak of energy loss can lie far higher. Over 8 eV ε₁ often grazes zero, so the plasmon can be many eV wide, and another zero could have counted. Its energy hasn't been tested against measurement."], "structure": {"cell": {"a": 4.171, "b": 7.317, "c": 10.003}, "sites": [["Sr", "2a", 0, 0, 0], ["Zn", "4j", 0.5, 0, 0.247], ["Al", "2d", 0.5, 0, 0.5], ["Al", "8l", 0, 0.1833, 0.3578]], "relaxed_in": "r²SCAN", "starting_structure": "a calculated one from the Alexandria database"}, "values": {"unscreened_plasma_energy_of_free_electrons_eV": 4.4, "least_unscreened_plasma_energy_over_polarisations_eV": 3.08, "polarisation_of_plasmon_and_onset": "along a", "lowest_plasmon_eV": 13.34, "interband_onset_eV": null, "reflectance_percent": {"450 nm": 72, "550 nm": 68, "633 nm": 64, "650 nm": 63}, "permittivity_at_633_nm": {"ε1": 1.4, "ε2": 40}, "dip_in_reflectance": {"wavelength_nm": 700, "reflectance_percent": 61}, "interband_ε2": {"0.5 eV": 56, "0.75 eV": 65, "1 eV": 54, "1.25 eV": 50, "1.5 eV": 39, "2 eV": 40, "3 eV": 19, "5 eV": 3.0}, "colour_CIELAB": {"L*": 86, "a*": -2, "b*": -4, "C*": 4}, "sunlight_absorbed_by_an_opaque_piece_percent": 31, "daylight_through_a_10_nm_film_percent": 9, "width_of_hyperbolic_range_eV": 0.03, "absorption_of_a_small_sphere_in_water_um2_per_um3": {"400 to 700 nm": 7.4, "700 to 1350 nm": 3.4}, "mean_interband_ε2_from_800_to_2500_nm": 54}, "ground_state": {"method": "r²SCAN", "program": "dft", "energy_above_hull_meV_per_atom": 41, "magnetic_order": "none"}, "notes_on_the_results": {"notes": ["The free electrons' plasma energy is 4.40 eV (5.8 along a, 3.1 along b and 3.8 along c). The plasmon is given for light polarised along a, where the crystal conducts best. That polarisation's ε₁ first rises through zero at 1.63 eV, but with an ε₂ of 37 that is too damped to count as a plasmon. The lowest zero that is sharp, or has little loss, is the plasmon at 13.34 eV.", "For light polarised along a, the ε₂ of the transitions between bands is already over 1 at 0.3 eV, the lowest energy that is looked at, so no onset is given. A clear window, in which it stays under 1 just above the plasmon, is looked for only where the plasmon lies under 5 eV.", "At 633 nm, by axis, ε is −9.8 + 42i along a, 7.5 + 37i along b and 6.4 + 39i along c. Depending on the polarisation, it reflects 69% along a, 61% along b and 62% along c, a contrast of 8 points.", "The absorption of a small sphere of it in water has no strong, clear peak between 0.5 and 5 eV, but rises to 66 μm² per μm³ by 5 eV. The sphere's plasmon needs ε₁ near −3.5 and a small ε₂.", "From 0.35 eV to 1.24 eV, ε₁ is negative for one polarisation and positive for another, and that is the widest of several such stretches. But to count as hyperbolic it has to be larger in size than ε₂ in both, and no such range is 0.05 eV wide. Within that stretch it comes nearest at 0.56 eV, where ε is −84 + 74i along a, 51 + 50i along b and 5.4 + 75i along c."]}, "run_times": {"this_property": ["r²SCAN single point with independent-particle optics (8 atoms, 432 k-points, 216-point k-mesh for the optics, 76 bands, k·p interpolation between the k-points): 64 s on 4 vCPUs (AMD EPYC)."]}}